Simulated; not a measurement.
{"fragment": "CH2CCH2", "formula": "C3H4", "covered_by": "CH3*, 6 in the cell, or 5.2 a nm²", "face": "NiSi₂(111)", "about": "Part of a network of reactions for the thermal atomic layer deposition of NiSi2 on itself. The slab was cut from the crystal at rev-vdW-DF2's lattice (a = 5.437 Å), and is 10.9 Å thick, with its lowest 50% of atoms held and Si outermost. In rev-vdW-DF2 it had the lowest surface energy of 18 endings of 9 low-index faces that aren't polar, each in its smallest cell, at chemical potentials midway between those of the film's equilibria with its two neighbouring solids. In rev-vdW-DF2's tests of this slab with Cl, CO and an adatom, a finer k-mesh than the energies' moved an energy of adsorption by up to 0.02 eV (2.5%), a wider cell (where the site was the same) by 0.009 eV (1.1%), and more held layers by 0.01 eV (1.2%), where the percentages are of those energies' mean size.", "method": "Plane-wave PAW DFT in our DFT code. rev-vdW-DF2 made the structures and vibrations, from starts that learned potentials proposed, and r²SCAN+rVV10, optB88-vdW and RPBE are single points on those structures. optB88-vdW is close kin to rev-vdW-DF2, so their agreement shows little. RPBE has no dispersion, so it binds large fragments too weakly, to the slab and to each other. A star marks what is adsorbed. Energies are electronic, with no zero-point energy unless they say so. PET-MAD ran with D3 dispersion. The slab is Ni36Si72, with its lowest 54 atoms held, in a cell of 1.15 nm² by 27.5 Å, with a dipole correction. Its k-mesh is 2×2 shifted for structures and 3×3 shifted for energies, which are extrapolated from a Gaussian smearing of 0.2 eV. Each energy had a search for lower electronic states. rev-vdW-DF2's also tested for a magnet, and the other methods have spin only where it found one. In a bond or a structure the slab's atoms are marked (s) and the layer's (l), and z is from the slab's highest atom under the layer alone. Atoms count as bonded within 1.22 times the sum of their covalent radii plus 0.1 Å, and hollows of different stacking aren't told apart. Wavenumbers are with the slab held still, so by the reduced mass the stretch of a bond to one of its atoms is too low, by up to about half where that atom is much the lighter. The layer is held still too, so the stretch of a heavy atom's bond to one of its light atoms can be several times too low. The layer's copies are spectators, and whatever the equation names is added to them. Every structure has that same count, which stay whole on the slab but are arranged anew, and its energy is taken against the layer alone, as its own search arranged it, which needn't be the lowest way. What is added can squeeze the spectators into the rest of a small cell, which can cost more than on a wide face at this coverage. Only a metal atom that is added, bare or in a complex, may bond to spectators, and not if one of its ligands is their like. Any other bond to one counts as another species, and so as another step. Whether such a layer would form, or last at a process's temperature, isn't tested here.", "the_layer_alone_in_rev-vdW-DF2": {"copies_by_their_bonds": {"C to 1 Si": 6}}, "known_errors": ["Against 9 binding energies of H, O and small molecules on Ru, Rh and Ir, derived from measurements, the mean absolute error was 0.33 eV (29% of the mean size) in rev-vdW-DF2, 0.49 (43%) in r²SCAN+rVV10, 0.33 (29%) in optB88-vdW and 0.29 (25%) in RPBE. In rev-vdW-DF2, all of them were too strong. RPBE's error is mostly that of NH₃ and two alkanes, which it binds too weakly or not at all. In rev-vdW-DF2, 7 differences between them of over 0.2 eV (0.61 on average) were 25% off, and 100% had the right sign. So rev-vdW-DF2 missed our pass mark (0.2 eV and 25%, with differences under 50% off and 85% right in sign). Trends between faces are barely tested. No measured case had a halogen, a precursor or a large ligand, or was on Mo or a compound.", "That check is of clean faces. Among spectators only two values were checked, water's binding among O on Ru and CO's barrier to burning among O on Rh (with 0.44 of a layer, against the measured 0.5), and the mean absolute error was 0.18 eV (20% of the mean size) in rev-vdW-DF2, 0.33 (37%) in r²SCAN+rVV10, 0.18 (21%) in optB88-vdW and 0.27 (30%) in RPBE. These are too few for a pass.", "A lower arrangement may exist. A fragment that is no step's reactant has seldom had such a start.", "Of 161 random states and tops on covered faces, a search twice as long from another seed found one lower by over 0.1 eV for 29 (18%), by 1.12 eV at most, and only a higher one for 25. It found one for 1 of the 2 that had none.", "In 14 random cases with no spin in the narrower cells, VASP's r²SCAN+rVV10 gave the saddles' heights over their two ends within 0.008 eV of this program's on average (1.0% of their mean size), and 0.04 eV at worst."], "search": "The learned potential PET-MAD relaxed 65 starts, and then 32 changes to the lowest. Some were set aside, as it broke up (2 starts). Another learned potential relaxed the lowest again. DFT relaxed 2 of the proposed structures.", "reaction": "CH2CCH2(g) → CH2CCH2*", "its_energy_eV": {"covered": {"rev-vdW-DF2": -1.51, "r²SCAN+rVV10": -1.84, "optB88-vdW": -1.45, "RPBE": -0.38, "range": "1.46 eV, 113% of their mean size (0.39 eV without RPBE)", "signs": "agree"}, "clean": {"rev-vdW-DF2": -2.04, "r²SCAN+rVV10": -2.32, "optB88-vdW": -1.99, "RPBE": -1.17}}, "rise_from_the_clean_face_eV": {"rev-vdW-DF2": 0.53, "r²SCAN+rVV10": 0.48, "optB88-vdW": 0.54, "RPBE": 0.79, "range": "0.31 eV, 53% of their mean size (0.06 eV without RPBE)", "signs": "agree"}, "in_rev-vdW-DF2": {"bonded": "C to 1 Si (×2); C to 1 Ni and 1 Si", "bonded_on_the_clean_face": "C to 1 Si (×2); C to 1 Ni and 1 Si", "bonds_to_the_slab_Å": {"C1–Si(s)": [1.97], "C4–Si(s)": [1.95], "C4–Ni(s)": [2.09], "C5–Si(s)": [1.97]}, "own_bonds_Å": {"C1–H2": 1.1, "C1–H3": 1.1, "C1–C4": 1.51, "C4–C5": 1.51, "C5–H6": 1.1, "C5–H7": 1.1}, "bader_charge_e": -1.73, "bader_charges_e": {"C1": -0.55, "H2": 0.03, "H3": 0.01, "C4": -0.71, "C5": -0.55, "H6": 0.03, "H7": 0.01}, "work_function_eV": {"the_layer_alone": 4.17, "with_it": 3.83}, "to_the_nearest_spectators_Å": ["H2–H(l) 2.13", "H6–H(l) 2.14", "H3–H(l) 2.52"], "structure_Å": "C1 0.00 0.00 1.57; H2 -0.23 -1.04 1.84; H3 0.51 0.48 2.42; C4 -1.19 0.78 1.08; C5 -1.27 2.20 1.57; H6 -2.29 2.52 1.84; H7 -0.60 2.41 2.42; Si(s) 1.09 -0.15 -0.07; Ni(s) -0.82 1.00 -0.97; Si(s) -2.67 -0.07 0.13; Si(s) -0.86 3.22 -0.07; H(l) -1.46 -2.70 2.32; H(l) -4.35 2.30 2.33; H(l) 1.91 2.56 2.14"}, "run_times": ["a search for a fragment's layers with the learned potential PET-MAD (180 atoms): 7,710 s on 16 vCPUs (AMD EPYC).", "anneals by molecular dynamics, and relaxations with a learned potential, and not DFT (132 atoms): 97 s on one shared H100.", "relaxations with a learned potential, and not DFT, 2 runs (132 to 139 atoms): 1 s each on one shared H100.", "rev-vdW-DF2 relaxation of a slab in our DFT code, 5 runs (132 to 139 atoms): 87 to 245 s each on 16 vCPUs (AMD EPYC).", "rev-vdW-DF2 single point on a slab in our DFT code, with a search for lower electronic states, 3 runs (132 to 139 atoms): 97 to 640 s each on 16 vCPUs (AMD EPYC, Intel Xeon).", "a search for a fragment's poses with the learned potential PET-MAD (115 atoms): 542 s on 16 vCPUs (Intel Xeon).", "a search for a fragment's poses among spectators with the learned potential PET-MAD (139 atoms): 498 s on 16 vCPUs (AMD EPYC).", "r²SCAN+rVV10 single point on a slab in our DFT code, with a search for lower electronic states, 2 runs (132 to 139 atoms): 192 to 200 s each on 16 vCPUs (AMD EPYC).", "optB88-vdW single point on a slab in our DFT code, with a search for lower electronic states, 2 runs (132 to 139 atoms): 78 to 85 s each on 16 vCPUs (AMD EPYC, Intel Xeon).", "RPBE single point on a slab in our DFT code, with a search for lower electronic states, 2 runs (132 to 139 atoms): 65 to 146 s each on 16 vCPUs (AMD EPYC, Intel Xeon).", "rev-vdW-DF2 force constants of an adsorbate by finite differences in our DFT code, 2 runs (139 atoms): 396 to 1,135 s each on 16 vCPUs (AMD EPYC, Intel Xeon)."]}